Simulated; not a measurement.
{"formula": "Co2FeSi", "space_group": "Fm-3m", "property": "magnetic moments under pressure", "method": {"name": "r²SCAN, from cells of slightly less and more volume with the shape and atoms relaxed, at 0 K", "program": "dft", "known_error": "In our tests of r²SCAN on three strongly magnetic metals, the net moment's fall with pressure was within 12% of the measured one in two of them, but three times too small in YFe₂, and in 29 crystals whose d ln m/d ln V was 1 or more, another meta-GGA found no magnetic order in half, and typically differed by a factor of two in the rest."}, "notes": ["The remaining notes are on the crystal's structure and ground state.", "r²SCAN can give a metal moments that are too large, or that the real one lacks, and can choose the wrong order."], "values": {"log_moment_slope_with_log_volume": 0.31, "hydrostatic_bulk_modulus_GPa": 227}, "structure": {"cell": {"a": 5.6}, "sites": [["Co", "8c", 0.25, 0.25, 0.25], ["Fe", "4a", 0, 0, 0], ["Si", "4b", 0.5, 0.5, 0.5]], "relaxed_in": "r²SCAN", "starting_structure": "a calculated one from the Materials Project"}, "ground_state": {"method": "r²SCAN", "program": "dft", "energy_above_hull_meV_per_atom": 0, "magnetic_order": "ferromagnetic"}, "notes_on_the_results": {"notes": ["With 2% less and more volume (steps of 0.02 in ln V), and the shape and atoms relaxed, in the same magnetic order, the pressure changes by +4.71 and −4.35 GPa, which is a bulk modulus of 227 GPa.", "The integral of the spin density's size, which is 1.63 μB per atom, changes by −0.66% when squeezed and by +0.59% when stretched, so d ln m/d ln V is 0.31. The net moment changes by −0.019 and +0.011 μB per formula unit."]}, "run_times": {"this_property": ["r²SCAN relaxation in a fixed cell, 3 runs (4 atoms, 17×17×17 k-mesh, spin-polarised, 1 step): 6 to 7 s each on 16 vCPUs (AMD EPYC), summing to 20 s."]}}